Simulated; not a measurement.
{"formula": "CaSnSe2", "space_group": "P4/nmm", "property": "spin–orbit splittings at the band edges", "method": {"name": "r²SCAN with spin–orbit coupling", "program": "dft", "known_error": "In our tests on 11 semiconductors with no atom heavier than tellurium, r²SCAN's split-off energies were typically 5% under the measured ones (in Carrier and Wei, arXiv:cond-mat/0403409), while its gaps are usually too narrow, and its spin splittings have had only one test against measurement (Sakano et al., arXiv:1205.3005)."}, "notes": ["The bands, and so the gap, were made self-consistent with spin–orbit coupling, with no atom moved.", "The crystal has an inversion, which with time reversal keeps every level twofold, so no band's spins are split.", "Coordinates of k are in the reciprocal axes of the conventional cell."], "caution": "The crystal's structure or ground state is in some doubt; see the notes after the results.", "values": {"r²SCAN_gap_without_the_coupling_eV": 0.48, "r²SCAN_gap_with_the_coupling_eV": 0.42, "valence_top_at": "near k = (0.47, 0, 0.48)", "conduction_bottom_at": "near k = (0.46, 0, 0)", "valence_spin_splitting_meV": 0, "valence_spin_splitting_coefficient_α_eV_Å": 0, "conduction_spin_splitting_meV": 0, "conduction_spin_splitting_coefficient_α_eV_Å": 0}, "structure": {"origin_choice": 2, "cell": {"a": 4.209, "c": 11.978}, "sites": [["Ca", "2c", 0.25, 0.25, 0.1247], ["Sn", "2c", 0.25, 0.25, 0.6275], ["Se", "2c", 0.25, 0.25, 0.3702], ["Se", "2c", 0.25, 0.25, 0.8766]], "relaxed_in": "r²SCAN+rVV10", "starting_structure": "a calculated one from the Open Quantum Materials Database"}, "ground_state": {"method": "r²SCAN+rVV10", "program": "dft", "energy_above_hull_meV_per_atom": 40, "magnetic_order": "none"}, "notes_on_the_results": {"notes": ["Without the coupling, neither edge is a threefold level that lies clear of the other bands, so no split-off energy is given.", "The remaining notes are on the crystal's structure and ground state.", "The crystal's relaxation began in space group P2_1/m with 8 atoms in the primitive cell, and ended within 0.03 Å of the higher symmetry of space group P4/nmm.", "Another structure of this formula, one from Alexandria in space group P4/mmm, lies 16 meV per atom below the crystal.", "In r²SCAN+rVV10, a gap as narrow as this crystal's is often half the real one, or less."]}, "run_times": {"this_property": ["r²SCAN single point, 2 runs (8 atoms): 8 s (50 k-points) and 18 s (196 k-points) on 4 vCPUs (AMD EPYC).", "r²SCAN single point with band energies (8 atoms, 112 k-points, bands at 178 k-points): 9 s on 16 vCPUs (AMD EPYC).", "r²SCAN single point with band energies, 5 runs (8 atoms, 112 k-points): from 16 s (bands at 25 k-points) to 22 s (bands at 66 k-points) on 4 vCPUs (AMD EPYC), summing to 89 s.", "r²SCAN+SOC single point with band energies (8 atoms, 80 k-points, with a search for the band edges over many further k-points): 25 s on 16 vCPUs (AMD EPYC).", "Together these used 17 vCPU-minutes."]}}